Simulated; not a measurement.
{"formula": "Ca2MnPtO6", "space_group": "C2/m", "property": "Bader charges", "method": {"name": "r²SCAN+U (U = 1.7 eV on Mn), with Bader's analysis of the density", "program": "our DFT code", "known_error": "In our tests on over 100 crystals, our DFT code's and VASP's mean charges of an element differed by 0.01 e in the median, and by about 0.3 e at most, in perchlorates, where our DFT code's match a calculation with all the electrons."}, "notes": ["A Bader charge is not an oxidation state: in a salt it's usually smaller, and in an alloy it also counts how the atoms share the space.", "Our own script averages the atoms' charges, and gives any maximum of the density on a bond between two like atoms of a non-metal or metalloid to those atoms.", "The values leave out spin–orbit coupling.", "The remaining notes are on the crystal's structure and ground state.", "In our tests on oxides, the gap in r²SCAN with a U missed measured ones by 0.5 eV on average, and was about as often too wide as too narrow.", "r²SCAN+U can choose the wrong magnetic order, or give one to a crystal that really has none."], "caution": "The crystal's structure or ground state is in some doubt; see the notes after the results.", "values": {"mean_charges_e": {"Ca": 1.61, "Mn": 2.0, "Pt": 1.63, "O": -1.14}, "mean_basin_volumes_Å3": {"Ca": 11.2, "Mn": 6.7, "Pt": 12.2, "O": 11.5}}, "structure": {"cell": {"a": 9.286, "b": 5.345, "c": 5.46, "beta": 125.33}, "sites": [["Ca", "4i", 0.2506, 0, 0.7642], ["Mn", "2a", 0, 0, 0], ["Pt", "2d", 0, 0.5, 0.5], ["O", "4i", 0.2419, 0, 0.3399], ["O", "8j", 0.0576, 0.2462, 0.8159]], "relaxed_in": "r²SCAN+U (U = 1.7 eV on Mn)", "starting_structure": "a calculated one from the Alexandria database"}, "ground_state": {"method": "r²SCAN+U", "program": "our DFT code", "energy_above_hull_meV_per_atom": 69, "magnetic_order": "antiferromagnetic", "kind_of_order_is_decided_in_this_method": false}, "notes_on_the_results": {"notes": ["The remaining notes are on the crystal's structure and ground state.", "The magnetic order is undecided, since the lowest states are too close to rank with confidence.", "The gap depends on the order: in r²SCAN+U and on the same k-points, another state, with a net moment of 3.0 μB per formula unit, has a gap that is 0.17 eV narrower."]}, "run_times": {"this_property": ["Our DFT code, r²SCAN+U single point with Bader charges (20 atoms, 192 k-points, spin-polarised): 39 s on 16 vCPUs (AMD EPYC)."]}}